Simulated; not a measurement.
{"formula": "Mg3TeSe2", "space_group": "Cc", "property": "point defect", "of": {"defect": "V on Mg's site", "site": ["Mg", "4a", 0.031, 0.4057, 0.0222]}, "method": {"name": "r²SCAN+rVV10 supercell at one k-point, searched from several starting structures in PBEsol, corrected for its size, and set against HSE06's band edges", "program": "VASP 6.6.1, with our DFT code for the band edges and the permittivity, and pydefect 0.10.1 for the correction", "known_error": "Twenty-nine levels of Ti to Cu, nearly all in tetrahedral semiconductors, were 0.2 eV from measured ones on average, but both in gaps of over 3.5 eV were 0.8 too high; formation energies were 0.5 eV off for Schottky and Frenkel pairs, nearly all in halides, and a like calculation of neutral oxygen vacancies was 0.8 eV off."}, "notes": ["Charges from +3 to −3 were calculated, in a supercell of 48 atoms whose images lie 11.4 Å apart. There, at one mean-value k-point, away from Γ, VASP relaxed 38 defect structures with PBEsol, and then, with r²SCAN+rVV10, the best at each charge that the defect held. A relaxation stops, often at its first step in the second functional, once it is predicted to gain under 4 meV more in the first or 8 meV in the second, and that gain is counted. One that runs out of steps may have up to 50 meV left. The size correction (after Kumagai and Oba) uses a static permittivity of 6.9 to 7.0 by axis. Of three sites it is on the one that is lowest at a charge of +3, by 0.20 and 0.20 eV in PBEsol. Its other charges were started only there, and on another site its levels may differ.", "Where V has a partly filled d or f shell, its levels are less sure, since r²SCAN misplaces such a shell.", "The remaining notes are on the crystal's structure and ground state.", "The gap in r²SCAN+rVV10 is typically 20 to 30% too narrow, by our tests.", "With spin–orbit coupling a gap in r²SCAN+rVV10 is usually too narrow, so it needn't be nearer the real one than the gap without."], "caution": "Some of these results are doubtful; see the notes after them.", "structure": {"cell": {"a": 7.461, "b": 12.939, "c": 7.452, "beta": 109.3}, "sites": [["Mg", "4a", 0, 0.0824, 0], ["Mg", "4a", 0.0262, 0.239, 0.5018], ["Mg", "4a", 0.031, 0.4057, 0.0222], ["Te", "4a", 0.3934, 0.086, 0.1308], ["Se", "4a", 0.3928, 0.2544, 0.6339], ["Se", "4a", 0.3947, 0.4175, 0.1332]], "relaxed_in": "r²SCAN+rVV10", "starting_structure": "a calculated one from the Alexandria database"}, "values": {"host_band_gap_eV": 3.24, "stable_charges": [1, 0, -1], "transition_levels": [{"charges": "+1/0", "above_valence_band_eV": 1.55, "below_conduction_band_eV": 1.7}, {"charges": "0/-1", "above_valence_band_eV": 3.2, "below_conduction_band_eV": 0.05}], "formation_energy_with_fermi_level_at_valence_band_top_eV": {"+3": 0.4, "+2": -0.21, "+1": -0.35, "0": 1.2, "-1": 4.39, "-2": 8.45}, "formation_energy_with_fermi_level_in_mid_gap_eV": 1.2, "growth_for_these_energies": {"favours_the_defect": "most", "chemical_potentials_from_elements_at_0_K_eV": {"V": 0.0, "Mg": -0.79}, "in_equilibrium_with": ["the phases into which the crystal would decompose, in its place", "solid MgTe from the Materials Project", "solid VTe from the Materials Project"]}, "unpaired_electrons": {"+1": 2, "0": 3, "-1": 4}, "capture_of_a_carrier": {"charge_before": 1, "captures": "electron", "zero_phonon_line_eV": 1.7, "relaxation_energy_eV": 0.39, "mean_phonon_energy_meV": 28, "huang_rhys_factor": 14.0, "classical_barrier_to_nonradiative_capture_eV": 1.11, "emission_peak_if_radiative_eV": 1.31, "emission_width_at_300_K_eV": 0.35}}, "ground_state": {"method": "r²SCAN+rVV10", "program": "our DFT code", "energy_above_hull_meV_per_atom": 27, "magnetic_order": "none"}, "notes_on_the_results": {"notes": ["Aligned by the mean electrostatic potential, HSE06's valence-band top lies 0.30 eV below r²SCAN+rVV10's, and its conduction-band bottom 0.01 eV above r²SCAN+rVV10's, whose gap is 2.93 eV with the supercell's settings. These values leave out spin–orbit coupling, which narrows the ground state's gap by 0.13 eV. Unless it is said below, a deep level stays put while those edges move, so its depth changes by that edge's shift.", "At a charge of +1, with two unpaired electrons and 91% of the atoms' spin on one V, it has 2 Se at 2.47 Å and 2 Te at 2.67 Å, where Mg had 2 Se at 2.57 Å and 2 Te at 2.77 Å. At a charge of 0, with three unpaired electrons and 96% of the atoms' spin on one V, it has 2 Se at 2.56 Å and 2 Te at 2.77 Å, where Mg had 2 Se at 2.57 Å and 2 Te at 2.77 Å. At a charge of −1, with four unpaired electrons and 95% of the atoms' spin on one V, it has 2 Se at 2.58 Å and 2 Te at 2.80 to 2.93 Å, where Mg had 2 Se at 2.57 Å and 2 Te at 2.77 Å, and lies 0.4 Å off the site.", "These energies put the crystal 27 meV per atom above its competing phases of other formulas, which is within the functional's error, so it is taken as level with them, which narrows the chemical potentials' range or fixes them.", "At a charge of +1 the defect can capture an electron from the conduction-band bottom, which frees 1.70 eV. The atoms then move, by 3.1 amu^½ Å in mass-weighted distance, and give 0.39 eV to phonons, so the emission peaks at 1.31 eV. Of that relaxation, 0.13 eV is the correction for the cell's size, mostly for the ions' polarisation beyond it. The motion and its forces are only those within the cell. By the forces that set off that motion, the phonons' mean energy is 28 meV, and so the Huang–Rhys factor is 14. That makes the band 0.24 eV wide at half its height in the cold, and 0.35 eV at 300 K. The two states' parabolas cross 1.1 eV up, which is the classical barrier to capture without light. Any error in HSE06's gap passes into these energies. Stiff modes rule the phonons' mean energy, so the Huang–Rhys factor is a lower bound. This isn't the light of a transition within V's own d or f shells, which wasn't calculated. In our tests in GaN, this method's emission peaks were 0.15 to 0.9 eV too low.", "With the Fermi level at the valence-band top, the formation energy is 13.01 eV at a charge of −3. By these runs that charge is never stable, and in a larger cell the defect may not keep it.", "With the Fermi level less than 0.35 eV above the valence-band top its energy is below zero, so it would form until it had pushed the Fermi level back.", "The size correction reaches 2.1 eV, so the energy at a charge of +3 is less sure. The level (0/−1) lies so near the conduction-band bottom that the charge −1 may not be stable. Only the nearest neighbours are listed, so longer bonds may be left out. HSE06 often makes so wide a gap too narrow, by a few tenths of an eV or, in the widest, by over 2 eV, so levels may lie further from one edge or both than is given, and one just inside the true gap may be missed. The edges' error also passes into the formation energies of charged states, and of those with a shallow or localised carrier."]}, "run_times": {"this_property": ["Our DFT code, r²SCAN single point, 2 runs (12 atoms): 14 s (3×3×3 k-mesh) and 37 s (5×5×5 k-mesh) on 4 vCPUs (AMD EPYC).", "Our DFT code, r²SCAN single point with band energies (12 atoms, 3×3×3 k-mesh, bands at 77 k-points): 17 s on 16 vCPUs (AMD EPYC).", "Our DFT code, r²SCAN single point with band energies, 2 runs (12 atoms): 19 s (3×3×3 k-mesh, bands at 10 k-points) and 27 s (4×4×4 k-mesh, bands at 4 k-points) on 4 vCPUs (AMD EPYC).", "Our DFT code, HSE06 single point with band energies (12 atoms, 3×3×3 k-mesh, bands at 2 k-points): 2.1 min on 16 vCPUs (AMD EPYC).", "Our DFT code, r²SCAN DFPT Γ-point phonons, permittivity and Born charges with their ground state (12 atoms, 3×3×3 k-mesh, further k-points of its own for the field's response): 74 s on 16 vCPUs (AMD EPYC).", "pydefect, finite-size charge corrections, 41 runs: 2 to 3 s each on 4 vCPUs (AMD EPYC), summing to 92 s.", "Its runs, timed or not, include those on the perfect crystal, and any on an element, but not those behind its hull of competing phases."]}}